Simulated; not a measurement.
{"material": "amorphous SiO₂/largely crystalline HfO₂ with an oxide layer of 75% Ac and 25% Ga", "family": "dipole layers between amorphous silica and largely crystalline hafnia", "design": {"dopant": "Ac", "codopant": "Ga", "share": 25}, "added_cations_1e14_per_cm2": {"Ac": 5.44, "Ga": 1.81}, "method": "Learned potentials made this structure. NEP89 quenched the two films, and PET-MAD relaxed them, and then, with every mass set to 25 u, melted the middle of the stack at 5000 K, held it at 3200 K for 4.5 ps, cooled it to 1400 K in 9 ps and then to 100 K, and relaxed it. r²SCAN at 500 eV (PAW, Γ point, dipole correction) then relaxed it for up to 12 steps, towards 0.12 eV/Å. Atoms tagged 0 stayed where the potentials put them, and those tagged 2 moved as one body. The undoped stacks' and crystalline oxides' values were calculated beforehand in the DFT code, with the same PAW files. A threshold shift is the vacuum step of a blank, which is the same stack with a layer of HfO₂, less this stack's.", "check_against_measurements": "This method missed its check: for six elements, differences between mean shifts were 0.32 V off, where 0.25 was allowed and predicting no change gives 0.44. That supports a large change's direction, and not its size. The other quantities are unchecked. No measured shift was compared for Ac. No measured shift was compared for Ga.", "limits": "There is no silicon channel, gate metal or fixed charge, and the layer was put at the interface by hand. The potentials have no explicit long-range electrostatics. PET-MAD's energies favour large dipoles more than r²SCAN's do, so it probably exaggerates differences between layers. The slab's free faces can set its gap. The melt's height is fixed by an assumed volume for each oxide, which the added thickness mostly repeats.", "note": "This is one small glass. Its step scatters from glass to glass by 0.6 to 1.2 V, depending on the layer, so only the mean of many is a prediction. A state's shares are as the DFT code divides it among the atoms, and another division would give other shares.", "zero_of_the_shifts": "The blank only adds HfO₂ to HfO₂, which should shift nothing, yet its vacuum step lies 0.26 ± 0.05 V from that of the stack with no layer, for an unknown cause. So the zero of these shifts is unsure by about that much, and those from the blank were mostly more negative than the measured ones.", "threshold_shift_of_all_cells_V": {"mean": -0.491, "standard_error": 0.072, "cells": 126, "mean_from_the_stack_with_no_layer": -0.238}, "r2SCAN": {"vacuum_step_hafnia_less_silica_eV": -1.443, "slab_gap_eV": 3.95, "highest_filled_state_shares": {"O": 0.95, "Si": 0.01, "Hf": 0.01, "Ac": 0.03, "Ga": 0.0}, "lowest_empty_state_shares": {"O": 0.41, "Si": 0.0, "Hf": 0.57, "Ac": 0.0, "Ga": 0.02}, "threshold_shift_V": -0.485, "largest_force_left_eV_per_angstrom": 0.102, "dopants": {"Ac": {"effective_coordination_number": 5.53, "oxygen_bond_angstrom": 2.515, "share_of_its_oxygens_on_Si": 0.46, "share_of_its_oxygens_on_Hf": 0.46}, "Ga": {"effective_coordination_number": 4.28, "oxygen_bond_angstrom": 1.903, "share_of_its_oxygens_on_Si": 0.0, "share_of_its_oxygens_on_Hf": 0.89}}, "Si_O_Si_bridges": 44, "oxygens_on_one_Si": 8, "O_O_bonds": 0}, "structure_from_the_learned_potentials": {"cell_angstrom": [10.5, 10.5, 30.0], "elements": "O O O O Si O O Si Si Si O O Si O O O O Si Si O O O O O Si Si O Si O O O O O Si Si Si O Si Si Si Si O O O O O O Si O O O O O O O O O O Si Si Si O O Si O O Si O O O Si O O O O O Hf O O Hf O O O O Hf O O O O O O O Hf O Hf O Hf O O Hf O O Hf Hf Hf Hf O Hf Hf O O Hf O O Hf O O O O O O Hf Hf O Hf O O O O O Hf Hf Hf O O Hf O Hf O O Hf O O O Ac O O Ac O O Ac O O O Ga O O Ac Ac O Ac O Ga O", "tags": "10110100000110001001000101100101011111111000110110010101111011101001000121111222212212211111221112221112111221121212212121112112121222221221122211111111111111111111", "positions_angstrom": [[2.3, 5.952, 10.76], [8.428, 9.501, 7.626], [1.255, 2.611, 9.811], [3.669, 3.837, 12.017], [6.46, 1.243, 6.15], [0.506, 5.05, 19.804], [7.334, 5.438, 5.867], [0.918, 10.482, 6.664], [5.293, 10.36, 8.394], [8.407, 6.592, 6.325], [3.147, 2.494, 6.233], [0.018, 5.989, 13.458], [7.201, 8.208, 11.528], [2.041, 4.934, 6.203], [6.105, 4.55, 8.117], [6.341, 0.931, 7.742], [5.043, 10.471, 9.969], [0.314, 2.493, 8.477], [7.405, 8.448, 8.322], [1.771, 10.149, 10.42], [0.814, 1.424, 7.386], [8.409, 8.034, 5.495], [5.873, 8.886, 7.933], [4.753, 5.331, 10.269], [0.693, 5.272, 7.071], [5.011, 10.424, 11.551], [8.82, 0.062, 14.406], [3.574, 0.929, 6.278], [9.287, 2.164, 8.87], [5.152, 2.803, 10.037], [3.861, 0.274, 7.754], [3.623, 9.955, 12.237], [2.281, 0.068, 5.766], [0.657, 9.431, 9.479], [3.666, 5.486, 11.515], [10.204, 5.088, 12.204], [5.222, 1.462, 12.243], [0.991, 6.398, 9.907], [9.038, 1.101, 10.126], [8.256, 9.059, 14.1], [2.036, 10.349, 12.024], [7.872, 6.982, 7.817], [10.147, 10.115, 5.715], [5.003, 0.852, 5.48], [5.965, 9.19, 12.011], [0.593, 7.943, 10.062], [0.218, 3.897, 7.736], [5.015, 2.999, 11.638], [2.016, 1.507, 12.176], [9.927, 5.966, 6.3], [1.153, 6.205, 8.298], [6.91, 6.642, 11.961], [7.592, 0.254, 5.489], [1.166, 9.64, 13.127], [3.555, 4.084, 8.244], [7.631, 1.033, 10.825], [4.06, 6.392, 12.75], [8.384, 8.712, 12.507], [0.932, 2.426, 11.397], [6.264, 4.364, 6.485], [7.149, 5.22, 12.704], [9.767, 10.205, 9.754], [10.273, 5.621, 10.66], [4.898, 4.13, 9.157], [9.976, 1.67, 11.42], [6.743, 2.852, 6.035], [3.355, 4.049, 6.618], [0.661, 3.761, 12.245], [0.94, 9.397, 7.868], [4.732, 4.597, 5.929], [8.635, 9.6, 6.017], [7.476, 8.378, 9.959], [4.58, 9.546, 22.705], [9.63, 0.937, 17.046], [3.131, 4.23, 20.766], [3.152, 2.526, 18.703], [9.493, 4.23, 18.826], [7.348, 0.8, 24.464], [2.05, 9.544, 22.499], [0.808, 2.546, 24.087], [7.348, 7.802, 24.476], [6.72, 9.1, 14.687], [7.348, 4.295, 24.471], [4.905, 4.3, 24.513], [4.502, 0.841, 19.11], [4.905, 7.794, 24.516], [4.584, 2.548, 22.7], [8.768, 6.251, 18.921], [8.533, 0.759, 20.823], [8.158, 4.291, 20.734], [8.521, 7.908, 20.855], [4.948, 1.061, 17.185], [6.053, 2.547, 24.093], [9.827, 9.546, 22.708], [4.35, 4.291, 18.604], [5.77, 5.666, 19.189], [7.155, 2.414, 20.454], [4.906, 0.799, 24.516], [7.299, 6.055, 22.515], [6.052, 9.546, 24.097], [0.852, 7.718, 20.342], [3.332, 7.763, 20.845], [4.662, 7.76, 18.77], [0.803, 6.047, 24.089], [9.761, 0.905, 19.089], [2.125, 9.388, 20.398], [5.925, 9.661, 18.659], [3.465, 7.797, 22.984], [6.048, 6.048, 24.097], [4.954, 7.659, 16.853], [8.985, 3.222, 14.977], [8.712, 7.798, 22.998], [8.335, 2.43, 18.824], [7.298, 9.548, 22.511], [7.302, 6.217, 20.363], [4.582, 6.049, 22.697], [10.16, 4.3, 24.518], [6.437, 2.108, 15.13], [2.102, 7.8, 24.463], [8.525, 9.567, 18.752], [9.828, 6.05, 22.703], [2.062, 6.03, 20.378], [7.132, 9.532, 20.342], [3.002, 0.836, 20.763], [3.468, 4.298, 22.981], [5.569, 2.885, 19.408], [3.249, 6.098, 18.721], [2.055, 2.549, 22.499], [3.416, 9.494, 18.87], [2.102, 4.294, 24.456], [6.763, 3.952, 15.855], [3.47, 0.797, 22.982], [8.716, 4.299, 22.996], [10.161, 0.798, 24.516], [9.831, 2.55, 22.704], [0.807, 9.544, 24.088], [0.41, 2.375, 19.751], [8.718, 0.798, 22.993], [2.101, 0.795, 24.452], [5.939, 0.721, 20.621], [9.894, 8.001, 19.002], [2.052, 6.053, 22.503], [10.159, 7.795, 24.52], [7.304, 2.553, 22.51], [3.646, 1.708, 15.384], [6.024, 7.84, 20.385], [8.611, 4.578, 12.332], [7.1, 0.062, 16.687], [0.149, 7.696, 17.229], [8.005, 4.57, 17.175], [9.736, 5.885, 15.7], [3.241, 9.913, 15.251], [0.598, 9.932, 19.211], [6.998, 5.323, 14.327], [10.252, 2.48, 16.116], [1.277, 1.664, 15.495], [0.111, 3.961, 17.186], [4.518, 8.038, 14.57], [8.037, 1.93, 13.132], [6.245, 3.884, 12.285], [0.714, 9.739, 15.476], [4.928, 4.092, 16.678], [2.145, 2.594, 20.374], [9.164, 8.123, 15.011]]}, "structure_after_r2SCAN": {"cell_angstrom": [10.5, 10.5, 30.0], "elements": "O O O O Si O O Si Si Si O O Si O O O O Si Si O O O O O Si Si O Si O O O O O Si Si Si O Si Si Si Si O O O O O O Si O O O O O O O O O O Si Si Si O O Si O O Si O O O Si O O O O O Hf O O Hf O O O O Hf O O O O O O O Hf O Hf O Hf O O Hf O O Hf Hf Hf Hf O Hf Hf O O Hf O O Hf O O O O O O Hf Hf O Hf O O O O O Hf Hf Hf O O Hf O Hf O O Hf O O O Ac O O Ac O O Ac O O O Ga O O Ac Ac O Ac O Ga O", "tags": "10110100000110001001000101100101011111111000110110010101111011101001000121111222212212211111221112221112111221121212212121112112121222221221122211111111111111111111", "positions_angstrom": [[2.319, 5.906, 10.742], [8.428, 9.501, 7.626], [1.284, 2.616, 9.78], [3.694, 3.802, 11.992], [6.46, 1.243, 6.15], [0.65, 5.039, 19.634], [7.334, 5.438, 5.867], [0.918, 10.482, 6.664], [5.293, 10.36, 8.394], [8.407, 6.592, 6.325], [3.147, 2.494, 6.233], [0.084, 5.978, 13.356], [7.236, 8.182, 11.498], [2.041, 4.934, 6.203], [6.105, 4.55, 8.117], [6.341, 0.931, 7.742], [5.061, 10.472, 9.959], [0.314, 2.493, 8.477], [7.405, 8.448, 8.322], [1.826, 10.154, 10.335], [0.814, 1.424, 7.386], [8.409, 8.034, 5.495], [5.873, 8.886, 7.933], [4.766, 5.328, 10.255], [0.693, 5.272, 7.071], [5.054, 10.406, 11.534], [8.937, 0.078, 14.252], [3.574, 0.929, 6.278], [9.287, 2.164, 8.87], [5.169, 2.792, 10.012], [3.861, 0.274, 7.754], [3.66, 9.909, 12.171], [2.281, 0.068, 5.766], [0.678, 9.405, 9.474], [3.679, 5.448, 11.501], [10.227, 5.051, 12.137], [5.241, 1.442, 12.225], [1.017, 6.381, 9.904], [9.055, 1.056, 10.085], [8.375, 9.071, 13.991], [2.082, 10.325, 11.944], [7.872, 6.982, 7.817], [10.147, 10.115, 5.715], [5.003, 0.852, 5.48], [6.002, 9.164, 11.98], [0.638, 7.927, 10.077], [0.218, 3.897, 7.736], [5.045, 2.975, 11.615], [2.073, 1.48, 12.105], [9.927, 5.966, 6.3], [1.153, 6.205, 8.298], [6.905, 6.622, 11.894], [7.592, 0.254, 5.489], [1.175, 9.593, 12.99], [3.555, 4.084, 8.244], [7.641, 0.982, 10.764], [4.076, 6.346, 12.734], [8.469, 8.64, 12.421], [0.964, 2.387, 11.358], [6.264, 4.364, 6.485], [7.18, 5.212, 12.638], [9.78, 10.162, 9.724], [10.296, 5.566, 10.592], [4.898, 4.13, 9.157], [10.026, 1.606, 11.354], [6.743, 2.852, 6.035], [3.355, 4.049, 6.618], [0.662, 3.708, 12.216], [0.94, 9.397, 7.868], [4.732, 4.597, 5.929], [8.635, 9.6, 6.017], [7.494, 8.375, 9.937], [4.723, 9.538, 22.495], [9.808, 0.966, 16.874], [3.281, 4.218, 20.576], [3.273, 2.519, 18.488], [9.635, 4.197, 18.646], [7.492, 0.792, 24.254], [2.194, 9.536, 22.289], [0.952, 2.538, 23.877], [7.492, 7.794, 24.266], [6.832, 9.116, 14.541], [7.492, 4.287, 24.261], [5.049, 4.292, 24.303], [4.66, 0.83, 18.921], [5.049, 7.786, 24.306], [4.728, 2.54, 22.49], [8.952, 6.262, 18.719], [8.691, 0.752, 20.64], [8.314, 4.277, 20.544], [8.692, 7.904, 20.665], [5.125, 1.073, 17.044], [6.197, 2.539, 23.883], [9.971, 9.538, 22.498], [4.488, 4.283, 18.413], [5.905, 5.643, 19.04], [7.291, 2.403, 20.248], [5.05, 0.791, 24.306], [7.443, 6.047, 22.306], [6.196, 9.538, 23.887], [1.029, 7.709, 20.144], [3.498, 7.752, 20.651], [4.829, 7.745, 18.608], [0.947, 6.039, 23.879], [9.908, 0.898, 18.893], [2.288, 9.378, 20.184], [6.058, 9.651, 18.516], [3.609, 7.789, 22.774], [6.192, 6.04, 23.887], [5.173, 7.622, 16.734], [9.033, 3.296, 14.901], [8.856, 7.79, 22.788], [8.459, 2.392, 18.631], [7.442, 9.54, 22.302], [7.476, 6.201, 20.14], [4.726, 6.041, 22.487], [10.304, 4.292, 24.308], [6.548, 2.111, 14.999], [2.245, 7.792, 24.253], [8.681, 9.576, 18.562], [9.972, 6.042, 22.494], [2.208, 6.014, 20.162], [7.293, 9.528, 20.143], [3.147, 0.833, 20.569], [3.612, 4.29, 22.771], [5.687, 2.879, 19.253], [3.378, 6.081, 18.509], [2.199, 2.541, 22.289], [3.562, 9.48, 18.67], [2.246, 4.286, 24.246], [6.934, 3.927, 15.733], [3.614, 0.789, 22.772], [8.86, 4.291, 22.786], [10.305, 0.79, 24.306], [9.975, 2.542, 22.494], [0.951, 9.536, 23.878], [0.539, 2.375, 19.571], [8.862, 0.79, 22.783], [2.245, 0.787, 24.242], [6.099, 0.715, 20.443], [10.061, 8.017, 18.829], [2.196, 6.045, 22.293], [10.303, 7.787, 24.31], [7.448, 2.545, 22.3], [3.779, 1.799, 15.239], [6.214, 7.818, 20.196], [8.63, 4.573, 12.238], [7.258, 0.056, 16.516], [0.355, 7.713, 17.094], [8.103, 4.547, 17.117], [9.822, 5.936, 15.606], [3.317, 9.975, 15.124], [0.746, 9.935, 19.047], [7.073, 5.348, 14.255], [10.383, 2.526, 15.923], [1.389, 1.753, 15.273], [0.257, 3.974, 17.031], [4.605, 8.07, 14.44], [8.114, 1.961, 13.021], [6.272, 3.871, 12.246], [0.843, 9.79, 15.368], [5.053, 4.069, 16.518], [2.289, 2.592, 20.144], [9.247, 8.165, 14.964]]}, "run_times": ["melt and quench of 2 cells with the learned potential PET-MAD, 64 runs (164 atoms): 3,773 to 7,438 s each on 4 vCPUs (AMD EPYC).", "r²SCAN relaxation, 128 runs (164 atoms): 340 to 8,489 s each on 16 vCPUs (AMD EPYC, Intel Xeon).", "HSE06 single point, 4 runs (164 atoms): 819 to 1,460 s each on 16 vCPUs (AMD EPYC)."]}